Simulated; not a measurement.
{"material": "amorphous Ti₇₂Ta₂₈ oxide", "family": "optical oxide films and glasses", "design": {"base": "Ti", "second": "Ta", "second_percent": 28, "third": null, "third_percent": 0, "fourth": null, "fourth_percent": 0}, "nominal_atomic_percent": {"O": 68.15, "Ta": 8.92, "Ti": 22.93}, "method": "One cell of this glass, which learned potentials quenched from the melt and DFT then relaxed. One cell's values scatter about the glass's. Springs kept the hot anions from pairing. So fast a quench leaves more disorder than a real glass has, and the composition may really crystallise or unmix. VASP then calculated the cells in r²SCAN+rVV10 at one k-point, without spin. A cell counts as relaxed if no force is over 0.15 eV/Å. A learned potential proposes how the ions follow a strain or a field, and directions in which it slides are pinned. That can leave one cell's modulus a fifth too high. The moduli are Voigt's averages, an upper bound. Neighbours are counted within 1.32 times the cation's usual distance to its three nearest anions, and their means are over the cations. The mean bond length averages each kind of bond's median. The formation energy is from the elements' crystals and molecules, whose runs had their own cutoff and k-meshes, with no correction. The electrons' responses are plain r²SCAN's. The spectrum is of independent electrons on a finer mesh, with the empty bands raised by HSE06's shift. Tauc's line is fitted where α is 30,000 to 200,000 per cm, and no gap is given where it ends well below the cells' lowest transitions. The index is at 633 nm, from ε∞ in a finite field, with that spectrum's dispersion.", "check_against_measurements": {"summary": "Against measurements on dense films and bulk glasses of oxides and oxynitrides, this method's mean error, and its root-mean-square error in a change, were: density 1% low and 5% (45 cases); Young's modulus 18% low and 21% (29 cases); index 1% high and 3% (34 cases); dielectric constant κ 3% low and 37% (76 cases); Tauc gap 13% low and 23% (31 cases, and 1 with no value). Over amorphous materials of all sorts, they were 1% high and 2% for 50 bond lengths, and 1% high and 13% for 53 coordination numbers. No formation energy or thermal conductivity was compared.", "properties": {"density": {"bar": "met", "least_change_taken_as_resolved": "12%"}, "Young's modulus": {"bar": "missed, with an error in a change of 21% (23% among films), against a bar of 11% and 64% for predicting no change", "least_change_taken_as_resolved": "26%"}, "refractive index": {"bar": "missed, with an error in a change of 4.1% among films, against a bar of 3.5% and 19% for predicting no change", "least_change_taken_as_resolved": "7%"}, "dielectric constant κ": {"bar": "missed, with an error in a change of 37% (45% among films), against a bar of 15% and 90% for predicting no change", "least_change_taken_as_resolved": "57%"}, "Tauc gap": {"bar": "missed, with an error in a change of 23%, against a bar of 9% and 39% for predicting no change", "least_change_taken_as_resolved": "26%"}, "mean bond length": {"bar": "missed, with an error in a change of 2.7% among films, against a bar of 2% and 22% for predicting no change", "least_change_taken_as_resolved": "4%"}, "mean coordination number": {"bar": "missed, with an error in a change of 13% (15% among films), against a bar of 10% and 69% for predicting no change", "least_change_taken_as_resolved": "17%"}}}, "atoms_in_the_cell": {"O": 71, "Ta": 10, "Ti": 23}, "density_g_per_cm3": 5.471, "youngs_modulus_gpa": 116.318, "mean_coordination": 5.788, "mean_bond_length_angstrom": 1.95, "formation_energy_ev_per_atom": -3.179, "static_dielectric_constant": 27.719, "refractive_index": 2.356, "tauc_gap_ev": 3.97, "bulk_modulus_gpa": 95.606, "shear_modulus_gpa": 44.833, "electronic_dielectric_constant": 5.231, "hse06_gap_between_levels_at_gamma_ev": 4.052, "failures": [], "structure_from_the_learned_potential": {"cubic_cell_side_angstrom": 10.746, "positions_angstrom": {"O": [[0.524, 2.294, 3.321], [4.105, 0.134, 0.404], [8.608, 5.632, 9.273], [7.453, 5.301, 2.042], [9.242, 0.414, 10.039], [6.741, 0.724, 2.955], [10.121, 5.179, 5.717], [0.637, 7.693, 5.596], [4.53, 9.613, 8.375], [0.642, 10.05, 7.563], [5.061, 8.3, 10.695], [2.084, 10.526, 9.795], [5.243, 0.247, 5.972], [9.912, 8.715, 9.007], [5.214, 6.535, 1.936], [3.729, 2.425, 9.616], [3.741, 6.041, 9.701], [7.848, 0.571, 7.58], [10.448, 0.995, 5.785], [2.745, 8.647, 1.324], [9.025, 6.932, 4.227], [2.926, 2.885, 4.29], [6.99, 2.627, 5.744], [9.998, 10.428, 3.159], [0.074, 4.259, 8.788], [5.639, 9.561, 2.004], [0.865, 6.594, 10.744], [7.092, 9.342, 9.115], [10.004, 5.153, 2.958], [9.757, 3.62, 0.37], [4.257, 7.351, 7.088], [8.226, 9.819, 1.558], [7.814, 7.778, 0.173], [6.608, 0.555, 0.273], [4.479, 5.385, 5.474], [0.333, 9.608, 0.603], [3.014, 0.967, 7.518], [1.855, 5.268, 4.574], [2.385, 7.85, 8.928], [8.954, 1.836, 1.862], [2.801, 4.849, 7.657], [6.31, 4.166, 3.997], [6.372, 6.69, 8.879], [7.565, 4.737, 7.183], [7.491, 2.975, 9.484], [9.259, 9.163, 6.015], [3.807, 4.449, 2.173], [6.816, 6.247, 5.227], [5.932, 2.708, 1.987], [7.26, 8.858, 4.138], [0.672, 1.368, 0.627], [0.725, 7.388, 2.795], [0.517, 1.631, 8.821], [9.365, 3.077, 7.129], [8.666, 3.436, 3.742], [1.761, 10.58, 2.787], [5.584, 4.504, 10.572], [3.076, 1.868, 1.587], [5.358, 4.295, 7.968], [5.681, 1.027, 8.638], [4.284, 7.992, 4.033], [0.341, 6.501, 7.876], [2.112, 0.545, 5.275], [6.433, 8.514, 6.49], [4.383, 0.827, 3.512], [1.084, 3.862, 1.507], [4.441, 2.948, 6.06], [8.816, 7.078, 7.209], [1.473, 3.033, 6.46], [2.142, 4.3, 10.066], [8.269, 0.962, 4.642]], "Ta": [[1.192, 1.303, 7.032], [2.91, 4.232, 5.83], [9.583, 5.052, 7.518], [5.636, 4.625, 1.69], [9.635, 0.28, 1.195], [6.072, 10.176, 7.417], [4.444, 8.171, 2.137], [0.264, 6.345, 4.38], [0.595, 3.185, 10.26], [2.239, 0.156, 0.996]], "Ti": [[6.892, 4.812, 9.011], [8.051, 7.875, 5.553], [1.704, 6.12, 9.126], [3.911, 4.226, 9.194], [8.008, 7.503, 9.161], [5.246, 0.946, 1.811], [7.388, 1.249, 9.487], [0.164, 10.273, 9.324], [4.204, 7.691, 8.964], [6.665, 9.222, 0.226], [6.056, 4.247, 6.056], [2.486, 3.273, 2.55], [1.019, 7.912, 1.152], [8.649, 1.679, 6.339], [0.619, 0.662, 4.035], [5.096, 7.2, 5.553], [7.155, 2.403, 3.803], [10.082, 3.462, 2.239], [10.463, 8.319, 7.152], [8.067, 5.287, 3.71], [8.038, 10.254, 3.474], [3.864, 1.259, 5.147], [3.846, 0.69, 9.132]]}}, "structure_relaxed_by_dft": {"cubic_cell_side_angstrom": 10.709, "positions_angstrom": {"O": [[0.472, 2.285, 3.307], [4.08, 0.122, 0.417], [8.606, 5.601, 9.262], [7.487, 5.301, 1.982], [9.192, 0.403, 10.019], [6.693, 0.7, 2.986], [10.117, 5.181, 5.688], [0.663, 7.708, 5.55], [4.505, 9.587, 8.326], [0.627, 10.039, 7.551], [5.023, 8.267, 10.649], [2.05, 10.505, 9.779], [5.256, 0.248, 5.925], [9.886, 8.671, 8.992], [5.23, 6.509, 1.931], [3.783, 2.406, 9.594], [3.7, 6.033, 9.655], [7.824, 0.577, 7.536], [10.416, 1.01, 5.766], [2.712, 8.62, 1.286], [9.008, 6.944, 4.205], [2.883, 2.854, 4.27], [7.012, 2.669, 5.687], [9.948, 10.415, 3.156], [0.163, 4.332, 8.794], [5.629, 9.502, 2.005], [0.843, 6.5, 10.704], [7.078, 9.295, 9.077], [9.996, 5.169, 2.932], [9.689, 3.572, 0.355], [4.173, 7.344, 7.039], [8.187, 9.764, 1.59], [7.798, 7.743, 0.187], [6.603, 0.517, 0.282], [4.487, 5.368, 5.451], [0.296, 9.575, 0.622], [3.013, 0.984, 7.507], [1.872, 5.25, 4.518], [2.315, 7.836, 8.912], [8.802, 1.851, 1.924], [2.805, 4.83, 7.634], [6.286, 4.14, 3.876], [6.374, 6.655, 8.848], [7.572, 4.727, 7.165], [7.464, 2.952, 9.449], [9.206, 9.14, 6.004], [3.814, 4.435, 2.177], [6.806, 6.183, 5.204], [5.914, 2.663, 1.892], [7.181, 8.799, 4.158], [0.596, 1.344, 0.668], [0.733, 7.381, 2.755], [0.518, 1.668, 8.83], [9.386, 3.074, 7.143], [8.681, 3.474, 3.768], [1.749, 10.514, 2.806], [5.574, 4.509, 10.531], [2.97, 1.892, 1.546], [5.363, 4.279, 7.917], [5.672, 0.985, 8.62], [4.243, 7.96, 4.008], [0.35, 6.506, 7.824], [2.106, 0.54, 5.279], [6.389, 8.44, 6.495], [4.312, 0.816, 3.451], [1.048, 3.857, 1.494], [4.439, 2.938, 6.006], [8.796, 7.052, 7.192], [1.463, 3.041, 6.446], [2.198, 4.244, 10.069], [8.245, 0.961, 4.63]], "Ta": [[1.192, 1.304, 7.034], [2.907, 4.208, 5.803], [9.584, 5.048, 7.495], [5.651, 4.606, 1.716], [9.563, 0.31, 1.24], [6.077, 10.134, 7.38], [4.409, 8.132, 2.109], [0.282, 6.331, 4.339], [0.602, 3.17, 10.248], [2.205, 0.149, 1.018]], "Ti": [[6.887, 4.805, 8.994], [8.011, 7.815, 5.555], [1.691, 6.02, 9.093], [3.938, 4.206, 9.186], [8.006, 7.471, 9.134], [5.253, 0.924, 1.789], [7.373, 1.23, 9.455], [0.128, 10.221, 9.33], [4.114, 7.697, 8.922], [6.643, 9.167, 0.233], [6.061, 4.263, 6.046], [2.465, 3.299, 2.545], [0.996, 7.862, 1.096], [8.639, 1.698, 6.313], [0.625, 0.663, 4.038], [5.049, 7.189, 5.534], [7.186, 2.389, 3.739], [10.012, 3.455, 2.235], [10.464, 8.308, 7.1], [8.059, 5.303, 3.663], [7.986, 10.18, 3.493], [3.861, 1.248, 5.109], [3.836, 0.662, 9.123]]}}, "run_times": ["melt and quench on the learned potential PET-MAD-S 1.6, 6 runs (97 to 104 atoms): 4,672 to 7,988 s each on 4 vCPUs (Intel Xeon).", "r²SCAN+rVV10 relaxation in VASP, 6 runs (97 to 104 atoms): 509 to 8,505 s each on 16 vCPUs (AMD EPYC, Intel Xeon).", "r²SCAN response to a field in VASP, 4 runs (97 to 104 atoms): 1,057 to 1,952 s each on 16 vCPUs (AMD EPYC, Intel Xeon).", "r²SCAN+rVV10 force constants in VASP, 4 runs (97 to 104 atoms): 527 to 894 s each on 16 vCPUs (Intel Xeon).", "r²SCAN+rVV10 elastic constants in VASP, 6 runs (97 to 104 atoms): 962 to 2,219 s each on 16 vCPUs (AMD EPYC, Intel Xeon).", "HSE06 levels in VASP, 4 runs (97 to 104 atoms): 216 to 333 s each on 16 vCPUs (AMD EPYC, Intel Xeon).", "r²SCAN optical spectrum in VASP, 4 runs (97 to 104 atoms): 519 to 1,307 s each on 16 vCPUs (AMD EPYC, Intel Xeon)."]}